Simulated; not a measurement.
{"formula": "PbErCuSe3", "space_group": "Pnma", "property": "lattice thermal conductivity", "of": {"temperature_K": 300}, "method": {"name": "the phonons' Boltzmann equation with three-phonon, four-phonon and isotope scattering, and wave-like tunnelling between branches, on forces from r²SCAN", "program": "Our DFT code, phono3py 4.13 and FourPhonon 1.3, with our own scripts for the force constants", "known_error": "In our tests near 300 K, some in PBEsol, crystals that were too anharmonic for this method or had imaginary modes came out at 0.3 to 4 times the measured value."}, "notes": ["The crystal is taken as perfectly ordered, and any mixing of its elements on one kind of site, as in a solid solution, would usually lower the conductivity, and greatly if their masses differ widely.", "Wavevectors q are in the reciprocal axes of the conventional cell.", "The vibrations are calculated without spin–orbit coupling, which can shift them with such heavy atoms.", "Our tests of these vibrations against measurement had no crystal with a partly filled 4f shell in the core.", "The remaining notes are on the crystal's structure and ground state.", "Er is calculated as trivalent, with its 4f electrons held in the core, so their moment and levels are left out. Its PAW file is pslibrary's, regenerated with an added f projector that was set by agreement with VASP.", "r²SCAN puts Cu's and Ag's filled d levels too high, so such a compound's gap is typically 0.6 to 1.1 eV too narrow, and can close.", "With spin–orbit coupling a gap in r²SCAN is usually too narrow, so it needn't be nearer the real one than the gap without.", "The ground state's values with spin–orbit coupling are our DFT code's without it, plus the changes that VASP finds in r²SCAN, since our DFT code can't add it with our PAW files that hold 4f electrons in the core."], "caution": "Some of these results are doubtful; see the notes after them.", "structure": {"cell": {"a": 10.526, "b": 4.032, "c": 13.541}, "sites": [["Pb", "4c", 0.2242, 0.25, 0.0042], ["Er", "4c", 0.4803, 0.25, 0.2436], ["Cu", "4c", 0.2633, 0.25, 0.721], ["Se", "4c", 0.0854, 0.25, 0.6078], ["Se", "4c", 0.2338, 0.25, 0.3288], ["Se", "4c", 0.4537, 0.25, 0.6159]], "relaxed_in": "r²SCAN", "starting_structure": "a calculated one from the Materials Project"}, "values": {"conductivity_W_per_m_K": null}, "ground_state": {"method": "r²SCAN", "program": "our DFT code", "energy_above_hull_meV_per_atom": 0, "magnetic_order_without_4f_moments": "none"}, "notes_on_the_results": {"notes": ["The conductivity isn't settled, since at 300 K the calculated widths of its phonons are on average 8.2% of their frequencies, and we trust this perturbation theory only up to 8%. Without four-phonon scattering, whose calculated rates are unsure once they are so high, the mean width would be 5.0%. The fitted force constants give no imaginary phonon.", "The solution itself came to 0.43 W/(m K), as a mean over directions. That and the figures below may be far off, and count as no values. In our tests, crystals that were too anharmonic mostly came out at 0.4 to 0.9 times their measured conductivities, but CuI at 4 times. The force constants were fitted to the forces in 58 randomly displaced supercells, with Born charges found by perturbation theory in our DFT code with r²SCAN.", "By direction, the solution came to 0.43 W/(m K) along a, 0.61 along b and 0.25 along c.", "The heat capacity is 1.68 MJ/(m³ K). In displacements as large as classical thermal motion's, the cubic forces are 23% of the harmonic ones. The strongest bonds set that figure, which says little of a loosely held atom. Over all the modes, most of which carry little heat, the phonons' widths are on average 8.2% of their frequencies, and would be 5.0% without four-phonon scattering. Four-phonon collisions make 26% of the scattering of those that carry the heat.", "Half of the heat is carried by phonons below 42 cm⁻¹, and nine tenths below 107, in a spectrum that reaches 202. Half is carried by free paths of over 1.8 nm, in modes that hold 3.4% of the heat capacity. Half is carried by phonons that are faster than 1.2 km/s, and half by those that live longer than 1.5 ps. These medians follow whichever modes still carry the heat, so more scattering can raise them. Those figures are of the mean over directions. In the worst one, half of the heat is carried by modes that hold 0.07% of the heat capacity, and the carriers' velocities have a median component that way of 1.2 km/s, and their lifetimes a median of 14 ps. In the best, those are 3.0%, 1.0 km/s and 1.4 ps.", "By frequency, in steps of 20 cm⁻¹ from zero, the shares of the heat are 22, 27, 16, 10, 13, 5, 3 and 2%, with 3% above 160. By branch, counted from the lowest at each wavevector, the first 6 carry 10, 9, 2, 7, 4 and 8%, and the other 66 together 61%.", "These are the 8 modes with the largest shares of the heat on this mesh of 325 wavevectors, each with its number of equivalent wavevectors, its frequency, speed and lifetime, and their joint share: branch 4 at q = (0, 0, 1/5), ×2, 15 cm⁻¹, 2.7 km/s, 22 ps, 4.1%; branch 6 at q = (1/5, 0, 0), ×2, 20 cm⁻¹, 2.4 km/s, 17 ps, 3.5%; branch 7 at q = (0, 1/13, 1/5), ×4, 29 cm⁻¹, 3.1 km/s, 4.6 ps, 2.5%; branch 1 at q = (1/5, 1/13, 1/5), ×8, 17 cm⁻¹, 1.5 km/s, 9.6 ps, 2.1%; branch 2 at q = (1/5, 0, 1/5), ×4, 13 cm⁻¹, 1.5 km/s, 17 ps, 2.0%; branch 1 at q = (0, 1/13, 0), ×2, 11 cm⁻¹, 1.7 km/s, 17 ps, 1.7%; branch 6 at q = (1/5, 0, 1/5), ×4, 23 cm⁻¹, 1.8 km/s, 7.4 ps, 1.4%; branch 2 at q = (0, 1/13, 1/5), ×4, 14 cm⁻¹, 1.7 km/s, 7.2 ps, 1.2%. The modes nearest Γ also stand for the longer waves that the mesh misses, so their shares, and those of the lowest frequencies, depend on the mesh. The four-phonon rates are sampled at random, so the lifetime and share of a mode that is scattered mostly that way can be far off.", "It would be 30% higher without four-phonon scattering, 1% higher with one isotope of each element, and 1% lower by relaxation times, which treat every collision as resisting the flow. Tunnelling between modes gives 39% of it, or 0.17 W/(m K), which is left out of the shares of the heat above. Our own correction for the longest sound waves, which phono3py's mesh samples poorly, gives 6% of the conductivity. In grains of 100 nm, whose walls scatter every phonon, it is 0.41 W/(m K), or 95% as much. That includes 0.17 W/(m K) of tunnelling, which was calculated again with the walls' scattering added to the modes' widths. Of the heat in those grains, tunnelling aside, half is carried below 46 cm⁻¹ and nine tenths below 107, and the lowest three branches carry 19%. With tunnelling, the conductivity within such a grain is 0.41 W/(m K) along a, 0.59 along b and 0.22 along c. Tunnelling isn't calculated again for the mean values without four-phonon scattering and with one isotope of each element, but is held at 0.17 W/(m K).", "By the fitted force constants, the lowest optical mode at Γ is 15 cm⁻¹, moving the atoms mostly along b, with 96% of its kinetic energy on Pb; and the lowest mode of the waves that double the cell, at q = (0, 0, 1/2), is 15 cm⁻¹, moving the atoms mostly along b, with 94% of its kinetic energy on Pb. Under 40 cm⁻¹ the fit can be off by tens of cm⁻¹, and can hide a weak instability. A mode can be low because its atoms are heavy, so these shares needn't show which atom is held most loosely.", "At 300 K its phonons are strongly damped. Heat then also shifts their frequencies, which is left out, and can change the value by a third or more. The 4f levels of Er, which scatter phonons and hold heat in a real crystal, are left out.", "A separate calculation of its harmonic spectrum, by frozen waves, found no imaginary mode at its own wavevectors.", "The remaining notes are on the crystal's structure and ground state.", "The ground state's band edges weren't searched for again with spin–orbit coupling, so its gap with that may be too wide."]}, "run_times": {"this_property": ["Drawing of randomly displaced supercells: 2 s on 4 vCPUs (Intel Xeon).", "Our DFT code, r²SCAN single point, 62 runs: from 13 s (96 atoms, 2 k-points) to 1.9 min (120 atoms, 4 k-points) on 16 vCPUs, summing to 45 min.", "Our DFT code, r²SCAN DFPT permittivity and Born charges with their ground state (24 atoms, 32 k-points, 224-point k-mesh for the field's response in a reduced basis): 16 min on 32 vCPUs (Intel Xeon).", "phono3py and FourPhonon, phonon Boltzmann transport with three-phonon scattering and randomly sampled four-phonon processes, after a fit of force constants to given forces (24 atoms, 325 three-phonon q-points): 5.7 min on 16 vCPUs (AMD EPYC).", "Together these used 22 vCPU-hours."]}}